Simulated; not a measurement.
{"formula": "ZnGeP2", "space_group": "I-42d", "property": "the electronic permittivity and Born charges in a chosen functional, on the same structure", "method": {"name": "the electrons' response, starting from the crystal as relaxed in r²SCAN", "program": "our DFT code", "settings": {"functional": "r2scan"}, "run_in": "r²SCAN", "as_run": ["Our DFT code calculated the response to a field by perturbation theory in r²SCAN, on the structure from r²SCAN."], "by_quantity": ["birefringence: r²SCAN, on the structure from r²SCAN, of the electrons alone, at long wavelengths; in size", "electronic permittivity: r²SCAN, on the structure from r²SCAN", "refractive index: r²SCAN, on the structure from r²SCAN, of the electrons alone, at long wavelengths"], "in_general": "Perturbation theory in the chosen functional, with no U, gives the electrons' response to a uniform field, with local fields and exchange and correlation. The structure and magnetic order stay the ground state's, so a difference between functionals is the electrons' alone. Against about 20 crystals' measurements, the mean permittivity in PBEsol was typically 10% high, in r²SCAN 4% high and in HSE06 2% off, more at narrow gaps. Our DFT code, or in a repeat VASP, gives the permittivity and the Born charges, and our own scripts impose the crystal's symmetry and the charges' sum rule, and take square roots for the indices."}, "notes": ["Our DFT code calculated the response to a field by perturbation theory in r²SCAN, on the structure from r²SCAN."], "structure": {"cell": {"a": 5.447, "c": 10.73}, "sites": [["Zn", "4a", 0, 0, 0], ["Ge", "4b", 0, 0, 0.5], ["P", "8d", 0.2542, 0.25, 0.125]], "relaxed_in": "r²SCAN", "starting_structure": "a measured one from the Crystallography Open Database"}, "values": {"electronic_permittivity_in_r²SCAN": 10.57, "refractive_index_in_r²SCAN": 3.251, "birefringence_in_r²SCAN": 0.04}, "notes_on_the_results": {"notes": ["Electronic permittivity ε∞, with the ions held: 10.48 in the plane of a and b and 10.74 along c, with a mean of 10.57. Well below the gap and above the vibrations, the mean gives a refractive index of 3.251, and the birefringence is 0.040, with the higher index for a field along c.", "Born charges in e, as means over directions: Zn +1.59, Ge +2.12, P −1.85."]}, "run_times": {"this_calculation": ["Our DFT code, r²SCAN single point (8 atoms, 5×5×5 k-mesh): 4 s on 4 vCPUs (Intel Xeon).", "Our DFT code, r²SCAN DFPT permittivity and Born charges with their ground state (8 atoms, 5×5×5 k-mesh, 6×6×6 k-mesh for the field's response in a reduced basis): 2.5 min on 16 vCPUs (Intel Xeon).", "Together these used 41 vCPU-minutes."]}}